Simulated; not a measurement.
{"step": "SiH2I2* → SiH2I* + I*", "covered_by": "O*, 12 in the cell, or 12.3 a nm²", "face": "CsCl-type RuSi(110)", "about": "Part of a network of reactions for the thermal atomic layer deposition of RuSi on itself. The slab was cut from the crystal at rev-vdW-DF2's lattice (a = 2.931 Å), and is 6.3 Å thick, with its lowest 50% of atoms held and Ru and Si outermost. In rev-vdW-DF2 it had the lowest surface energy of 8 endings of 5 low-index faces that aren't polar, each in its smallest cell, at chemical potentials midway between those of the film's equilibria with its two neighbouring solids. In rev-vdW-DF2's tests of this slab with Cl, CO and an adatom, a finer k-mesh than the energies' moved an energy of adsorption by up to 0.03 eV (1.5%), a wider cell (where the site was the same) by 0.02 eV (1.1%), and more held layers by 0.04 eV (2.2%), where the percentages are of those energies' mean size. The film is taken to be this form of the crystal, though it may grow in another, or be amorphous.", "method": "Plane-wave PAW DFT in our DFT code. rev-vdW-DF2 made the structures and vibrations, from starts that learned potentials proposed, and r²SCAN+rVV10, optB88-vdW and RPBE are single points on those structures. optB88-vdW is close kin to rev-vdW-DF2, so their agreement shows little. RPBE has no dispersion, so it binds large fragments too weakly, to the slab and to each other. A star marks what is adsorbed. Energies are electronic, with no zero-point energy unless they say so. PET-MAD ran with D3 dispersion. The slab is Ru32Si32, with its lowest 32 atoms held, in a cell of 0.97 nm² by 25 Å, with a dipole correction. Its k-mesh is 2×2 shifted for structures and 3×3 for energies, which are extrapolated from a Gaussian smearing of 0.2 eV. Each energy had a search for lower electronic states. rev-vdW-DF2's also tested for a magnet, and the other methods have spin only where it found one. In a bond or a structure the slab's atoms are marked (s) and the layer's (l), and z is from the slab's highest atom under the layer alone. Atoms count as bonded within 1.22 times the sum of their covalent radii plus 0.1 Å, and hollows of different stacking aren't told apart. Wavenumbers are with the slab held still, so by the reduced mass the stretch of a bond to one of its atoms is too low, by up to about half where that atom is much the lighter. The layer is held still too, so the stretch of a heavy atom's bond to one of its light atoms can be several times too low. The layer's copies are spectators, and whatever the equation names is added to them. Every structure has that same count, which stay whole on the slab but are arranged anew, and its energy is taken against the layer alone, as its own search arranged it, which needn't be the lowest way. What is added can squeeze the spectators into the rest of a small cell, which can cost more than on a wide face at this coverage. Only a metal atom that is added, bare or in a complex, may bond to spectators, and not if one of its ligands is their like. Any other bond to one counts as another species, and so as another step. Whether such a layer would form, or last at a process's temperature, isn't tested here. Each reactant and product is at its lowest found, in a cell of its own with the whole layer. But SiH2I2* was sought by landing the free molecule, so a lower form may lie behind a barrier. A path may pass through such a form, and the values still count from the given one.", "the_layer_alone_in_rev-vdW-DF2": {"copies_by_their_bonds": {"O to 2 Si": 6, "O to 2 Ru and 1 Si": 4, "O to 1 Ru and 2 Si": 2}, "it_rebuilds_the_face": "It moves atoms of the slab by up to about 1.5 Å."}, "search": "The learned potential PET-MAD began 18 scans and 40 guesses with the bonds half made, tried tops in 64 further arrangements of the spectators, and refined the lowest. DFT tried 2 of its lowest paths, and a lower one may exist. Moves between sites, of the spectators too, are taken to be faster than the step.", "known_errors": ["Against 15 barriers of small molecules on Ru, Rh, Ir and NiAl, derived from measurements (three are those of functionals that match molecular beams, one of them RPBE), the mean absolute error was 0.41 eV (46% of the mean size) in rev-vdW-DF2, 0.50 (55%) in r²SCAN+rVV10, 0.35 (39%) in optB88-vdW and 0.16 (18%) in RPBE. On average rev-vdW-DF2 put the 7 from the gas 0.56 eV (77%) too low, the 5 splittings on the surface 0.29 eV (31%) too low and the 3 recombinations 0.28 eV (22%) too high. In rev-vdW-DF2, 29 differences between them of over 0.2 eV (0.87 on average) were 58% off, and 86% had the right sign. So rev-vdW-DF2 missed our pass mark (0.2 eV and 25%, with differences under 50% off and 85% right in sign). RPBE met it. Trends between faces are barely tested. No measured case had a halogen, a precursor or a large ligand, or was on Mo or a silicide.", "That check is of clean faces. Among spectators only two values were checked, water's binding among O on Ru and CO's barrier to burning among O on Rh (with 0.44 of a layer, against the measured 0.5), and the mean absolute error was 0.18 eV (20% of the mean size) in rev-vdW-DF2, 0.33 (37%) in r²SCAN+rVV10, 0.18 (21%) in optB88-vdW and 0.27 (30%) in RPBE. These are too few for a pass.", "A lower arrangement may exist. A fragment that is no step's reactant has seldom had such a start.", "Of 161 random states and tops on covered faces, a search twice as long from another seed found one lower by over 0.1 eV for 29 (18%), by 1.12 eV at most, and only a higher one for 25. It found one for 1 of the 2 that had none.", "In 14 random cases with no spin in the narrower cells, VASP's r²SCAN+rVV10 gave the saddles' heights over their two ends within 0.008 eV of this program's on average (1.0% of their mean size), and 0.04 eV at worst."], "outcome": "The top is a saddle that was converged on DFT's forces, with a negative curvature along its mode. DFT relaxations from its two sides gave the structures before and after it. Those could stop at 0.05 eV/Å, so either may be a shelf and no true minimum.", "top_above_the_reactants_eV": {"covered": {"rev-vdW-DF2": 1.47, "r²SCAN+rVV10": 1.49, "optB88-vdW": 1.57, "RPBE": 2.04, "range": "0.57 eV, 35% of their mean size (0.10 eV without RPBE)"}}, "top_above_the_free_molecule_eV": {"covered": {"rev-vdW-DF2": 0.87, "r²SCAN+rVV10": 0.82, "optB88-vdW": 0.8, "RPBE": 2.38, "range": "1.58 eV, 130% of their mean size (0.07 eV without RPBE)", "signs": "agree"}}, "top_above_the_products_eV": {"covered": {"rev-vdW-DF2": 1.97, "r²SCAN+rVV10": 2.1, "optB88-vdW": 1.93, "RPBE": 1.79, "range": "0.31 eV, 16% of their mean size (0.17 eV without RPBE)"}}, "reaction_energy_eV": {"covered": {"rev-vdW-DF2": -0.49, "r²SCAN+rVV10": -0.6, "optB88-vdW": -0.36, "RPBE": 0.25, "range": "0.85 eV, 200% of their mean size (0.24 eV without RPBE)", "signs": "differ, but only by RPBE's"}, "clean": {"rev-vdW-DF2": -0.68, "r²SCAN+rVV10": -0.62, "optB88-vdW": -0.76, "RPBE": -0.48}}, "rates": {"about": "By transition-state theory, at kT/h over the highest in free energy of the top and the two sides, with no tunnelling, diffusion or count of equivalent paths. Where two fragments meet, a constant is per site, and is to be multiplied by both coverages. The adsorbate's atoms vibrate harmonically on a rigid slab, with imaginary modes and those under 50 cm⁻¹ raised to that, which understates the entropy of what is loosely bound. They leave out the layer's own vibrations and the entropy of its arrangements.", "°C": [200, 300, 400], "forward": {"rev-vdW-DF2_zero_point_change_to_the_top_eV": -0.08, "rev-vdW-DF2_prefactor_over_the_top_at_300_°C_per_s": "5.4e+12", "log10_rate_constant_per_s": {"rev-vdW-DF2": [-2.1, 0.5, 2.4], "r²SCAN+rVV10": [-2.4, 0.3, 2.2], "optB88-vdW": [-3.2, -0.3, 1.6], "RPBE": [-8.2, -4.5, -1.9], "range": [6.1, 5.0, 4.3], "range_without_RPBE": [1.1, 0.8, 0.8]}}, "backward": {"rev-vdW-DF2_zero_point_change_to_the_top_eV": -0.07, "rev-vdW-DF2_prefactor_over_the_top_at_300_°C_per_s": "8.2e+12", "log10_rate_constant_per_s": {"rev-vdW-DF2": [-7.3, -3.8, -1.2], "r²SCAN+rVV10": [-8.7, -4.9, -2.2], "optB88-vdW": [-6.9, -3.4, -1.0], "RPBE": [-5.4, -2.2, 0.1], "range": [3.3, 2.7, 2.3], "range_without_RPBE": [1.8, 1.5, 1.2]}}, "from_the_gas": {"about": "Of an ideal gas that is trapped at every collision, and then either leaves or takes this step, on 15 sites a nm². It assumes a free way to where the path begins, which may be a ready hole in the layer, so the real chance may be orders of magnitude lower.", "collisions_per_site_and_s_at_10_Pa": [4800.0, 4400.0, 4000.0], "log10_chance_per_collision_if_the_way_in_is_free": {"rev-vdW-DF2": [-13.2, -11.4, -10.2], "r²SCAN+rVV10": [-12.6, -11.0, -9.8], "optB88-vdW": [-12.4, -10.8, -9.7], "RPBE": [-29.3, -24.8, -21.5], "range": [16.9, 14.0, 11.8], "range_without_RPBE": [0.8, 0.6, 0.5]}}}, "in_rev-vdW-DF2": {"apart": {"SiH2I2*": "it lies clear of the slab", "I*": "I to 1 Ru and 2 Si", "SiH2I*": "Si to 1 Ru"}, "along_the_path": {"before": {"eV_against_the_top_on_the_structures_mesh": -1.47, "parting_I1–Si2_Å": 2.46, "bonded": "it lies clear of the slab"}, "top": {"eV_against_the_top_on_the_structures_mesh": 0.0, "parting_I1–Si2_Å": 3.39, "bonded": "I to 2 Ru and 2 Si"}, "after": {"eV_against_the_top_on_the_structures_mesh": -0.17, "parting_I1–Si2_Å": 3.98, "bonded": "I to 2 Ru and 2 Si; H to 1 Ru"}}, "at_the_top": {"bonds_to_the_slab_Å": {"I1–Si(s)": [3.0, 3.03], "I1–Ru(s)": [3.02, 3.16]}, "own_bonds_Å": {"Si2–H3": 1.51, "Si2–H4": 1.56, "Si2–I5": 2.46}, "bader_charge_e": -0.09, "bader_charges_e": {"I1": -0.18, "Si2": 1.68, "H3": -0.6, "H4": -0.53, "I5": -0.45}, "work_function_eV": {"the_layer_alone": 5.44, "with_it": 5.16}, "moment_of_the_cell_μB": 0.52, "wavenumbers_cm-1": "134i 15 34 44 51 58 80 114 303 355 598 685 834 1573 2066", "to_the_nearest_spectators_Å": ["Si2–O(l) 3.30", "I1–O(l) 3.31", "I1–O(l) 3.37"], "structure_Å": "I1 0.00 0.00 1.14; Si2 -0.83 -3.11 2.20; H3 -0.48 -4.40 2.89; H4 -0.95 -3.21 0.65; I5 -3.01 -2.52 3.15; Si(s) 0.90 1.58 -1.25; Si(s) -0.86 -1.17 -1.52; Ru(s) 1.59 -0.75 -1.31; Ru(s) -1.52 1.19 -1.36; O(l) 1.79 -4.84 1.19; O(l) 1.35 -2.66 -0.30; O(l) -2.67 1.98 0.63"}}, "notes": ["SiH2I2* is bound differently on the clean face (Si to 2 Ru; H to 1 Ru (×2)), so the two faces' values are of unlike states.", "The clean face's top is no saddle.", "The two faces' tops are bound in unlike ways, so their difference includes a change of path.", "In RPBE the reactant lies above the free molecule at this structure, so barriers and rates from that state mean little there."], "doubts": ["Some of these results are doubtful; see the notes after them."], "notes_on_the_results": {"doubts": ["SiH2I2*, with the layer, moves an atom of the slab by about 2.08 Å, so it doesn't simply lie on the face as that was cut.", "On PET-MAD 31 of 112 starts of SiH2I2* broke up, so it may split where it reaches the slab, as most of those starts put it in a ready hole in the layer. Its state is only the lowest that stayed whole.", "On PET-MAD 80 of 112 starts of SiH2I2* on the clean face broke up, so it may split as it lands. Its state is only the lowest that stayed whole.", "I*, with the layer, moves an atom of the slab by about 2.09 Å, so it doesn't simply lie on the face as that was cut.", "SiH2I*, with the layer, moves an atom of the slab by about 2.09 Å, so it doesn't simply lie on the face as that was cut.", "In rev-vdW-DF2 2 of 3 starts of SiH2I* didn't stay as they were. The lowest of those moved an atom of the surface by 2.2 Å, 0.39 eV above the given state.", "The top, with the layer, moves an atom of the slab by about 2.08 Å, so it doesn't simply lie on the face as that was cut.", "The top is taken against the reactant's rearranged layer too."]}, "run_times": ["a search for a fragment's layers with the learned potential PET-MAD (84 atoms): 2,364 s on 16 vCPUs (AMD EPYC).", "anneals by molecular dynamics, and relaxations with a learned potential, and not DFT (76 atoms): 105 s on one shared H100.", "relaxations with a learned potential, and not DFT (76 atoms): 3 s on one shared H100.", "rev-vdW-DF2 relaxation of a slab in our DFT code, 4 runs (76 atoms): 50 to 119 s each on 16 vCPUs (AMD EPYC).", "rev-vdW-DF2 single point on a slab in our DFT code, with a search for lower electronic states, 6 runs (76 to 81 atoms): 23 to 783 s each on 16 vCPUs (AMD EPYC, Intel Xeon).", "a search for a fragment's poses with the learned potential PET-MAD (69 atoms): 579 s on 16 vCPUs (Intel Xeon).", "a search for a step's saddles with the learned potential PET-MAD, 2 runs (69 to 81 atoms): 1,098 to 1,506 s each on 16 vCPUs (Intel Xeon).", "a search for a fragment's poses among spectators with the learned potential PET-MAD (81 atoms): 636 s on 16 vCPUs (AMD EPYC).", "rev-vdW-DF2 search for a saddle and its ends in our DFT code, with the learned potential PET-MAD choosing the steps (81 atoms): 849 s on 16 vCPUs (Intel Xeon).", "r²SCAN+rVV10 single point on a slab in our DFT code, with a search for lower electronic states, 3 runs (76 to 81 atoms): 94 to 515 s each on 16 vCPUs (AMD EPYC, Intel Xeon).", "optB88-vdW single point on a slab in our DFT code, with a search for lower electronic states, 3 runs (76 to 81 atoms): 49 to 637 s each on 16 vCPUs (Intel Xeon).", "RPBE single point on a slab in our DFT code, with a search for lower electronic states, 3 runs (76 to 81 atoms): 26 to 343 s each on 16 vCPUs (AMD EPYC, Intel Xeon).", "rev-vdW-DF2 force constants of an adsorbate by finite differences in our DFT code (81 atoms): 442 s on 16 vCPUs (Intel Xeon)."]}